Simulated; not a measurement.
{"formula": "In7GaO12", "space_group": "C2/c", "property": "point defect", "of": {"defect": "interstitial Ga"}, "method": {"name": "HSE06 supercell at one k-point, with the atoms held where r²SCAN left them after a search in PBEsol, and corrected for its size", "program": "VASP 6.6.1, with our DFT code for the band gap and the permittivities, and pydefect 0.10.1 for the correction", "known_error": "This sort of defect wasn't checked systematically, but donors' levels deeper than 0.1 eV were 0.3 eV from measured ones on average, and anion vacancies' 0.5 eV."}, "notes": ["Charges from +3 to +1 were calculated, in a supercell of 80 atoms whose images lie 10.0 Å apart. There, at one mean-value k-point, away from Γ, VASP relaxed eight defect structures with PBEsol, and then, with r²SCAN, the best at each charge that the defect held. A relaxation stops, often at its first step in the second functional, once it is predicted to gain under 4 meV more in the first or 8 meV in the second, and that gain is counted. One that runs out of steps may have up to 50 meV left. The size correction (after Kumagai and Oba) uses a static permittivity of 10.8 to 11.0 by axis.", "Each charge's spin was chosen in PBEsol, at a k-point that splits degenerate levels, so a higher one may be the true one. Only its likeliest places were calculated, so a lower one may have been missed. Only the nearest neighbours are listed, so longer bonds may be left out.", "The remaining notes are on the crystal's structure and ground state.", "The gap of an oxide of Zn, Cd, In or tetravalent Sn in r²SCAN is often half the real one."], "caution": "Some of these results are doubtful; see the notes after them.", "structure": {"cell": {"a": 14.171, "b": 10.045, "c": 10.043, "beta": 134.84}, "sites": [["In", "4a", 0, 0, 0], ["In", "4e", 0, 0.2204, 0.25], ["In", "4e", 0, 0.7093, 0.25], ["In", "8f", 0.2148, 0.2512, 0.7178], ["In", "8f", 0.2446, 0.4973, 0.5299], ["Ga", "4b", 0, 0.5, 0], ["O", "8f", 0.0841, 0.3729, 0.4545], ["O", "8f", 0.098, 0.1341, 0.7419], ["O", "8f", 0.1269, 0.3665, 0.0392], ["O", "8f", 0.1336, 0.4155, 0.7617], ["O", "8f", 0.1346, 0.1396, 0.2293], ["O", "8f", 0.1398, 0.0983, 0.5065]], "relaxed_in": "r²SCAN", "starting_structure": "an ordered model of a disordered alloy, made by putting other elements into a structure from the Materials Project or the Crystallography Open Database and relaxing it with the learned potential PET-OMat"}, "values": {"host_band_gap_eV": 2.66, "stable_charges": null, "transition_levels": [{"charges": "+3/+2", "above_valence_band_eV": null, "below_conduction_band_eV": null}, {"charges": "+2/+1", "above_valence_band_eV": null, "below_conduction_band_eV": null}, {"charges": "+1/0", "above_valence_band_eV": null, "below_conduction_band_eV": null}]}, "ground_state": {"method": "r²SCAN", "program": "our DFT code", "energy_above_hull_meV_per_atom": 19, "magnetic_order": "none"}, "notes_on_the_results": {"notes": ["VASP then ran HSE06 on two of the defect's structures and on the perfect cell, with the atoms held. Those are the states that were stable in r²SCAN or might become so, and the hybrid hasn't tested any other charge. The valence-band top is the perfect cell's highest level, moved by r²SCAN's step from its k-point to the true top, and the gap of 2.7 eV is HSE06's by our DFT code.", "A carrier is widely spread in the hybrid. In so small a cell its exchange with itself and the size correction then make its level too deep, so that isn't settled.", "As the Fermi level rises through the gap, the defect's charge seems to go from +3 to +2, then +1, then 0. (+3/+2) isn't settled, and came out 2.56 eV above the valence-band top and 0.10 eV below the conduction-band bottom. (+2/+1) isn't settled: at a charge of +1, a further electron may well be held like the one before it, but this method can't show by how much. (+1/0) isn't settled: at a charge of +1, a further electron may well be held like the one before it, but this method can't show by how much. It isn't known whether the defect can turn negative.", "Counting from the valence-band top, the study from r²SCAN's energies, in the same gap, has (+3/+2) shallow, about 0.22 eV from the conduction-band bottom by a hydrogen-like model; (+2/+1) shallow, about 0.097 eV from the conduction-band bottom by a hydrogen-like model; (+1/0) shallow, about 0.024 eV from the conduction-band bottom by a hydrogen-like model.", "At a charge of +3, it has 6 O at 2.04 to 2.12 Å. At a charge of +2, with one unpaired electron, it has 6 O at 2.04 to 2.13 Å.", "At a charge of +2 a carrier has a wide orbital, which in so small a cell gains up to 0.13 eV too much by exchange with itself, so it may be bound that much less.", "HSE06 often makes so wide a gap too narrow, by a few tenths of an eV or, in the widest, by over 2 eV, so levels may lie further from one edge or both than is given, and one just inside the true gap may be missed."]}, "run_times": {"this_property": ["Our DFT code, r²SCAN single point (40 atoms, 24 k-points): 13 s on 4 vCPUs (AMD EPYC).", "Our DFT code, HSE06 single point with band energies (40 atoms, 3×3×3 k-mesh, bands at 3 k-points): 5.2 min on 32 vCPUs (AMD EPYC).", "Our DFT code, r²SCAN single point with band energies (40 atoms, 32 k-points, bands at 4 k-points): 14 s on 16 vCPUs (AMD EPYC).", "Our DFT code, r²SCAN DFPT Γ-point phonons, permittivity and Born charges with their ground state (40 atoms, 3×3×3 k-mesh, further k-points of its own for the field's response): 6.8 min on 16 vCPUs (AMD EPYC).", "pydefect, finite-size charge corrections, 14 runs: 2 to 3 s each on 4 vCPUs (AMD EPYC), summing to 31 s.", "Its runs, timed or not, include those on the perfect crystal, and the semilocal search for the defect's structures."]}}